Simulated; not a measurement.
{"material": "phosphorene on ZrNI", "family": "stacked monolayers of unlike semiconductors", "design": {"first": "ZrNI", "second": "phosphorene"}, "what": "The band offsets of one monolayer on another. The barrier for an electron is the second sheet's conduction edge less the first's, and for a hole the first's valence edge less the second's. Where a sheet's two faces are of different elements, the one named last faces the other sheet. A polar sheet's free structure may be given either way up. No sheet's stability was tested. Structures are Cartesian, in Å.", "method": "Each free sheet is relaxed in r²SCAN+rVV10 within its structure type, after a rough relaxation in PBEsol. Its band edges against the vacuum are HSE06's, with r²SCAN's shift by spin–orbit coupling. A slightly strained common cell, relaxed in r²SCAN+rVV10, adds the dipole that joining makes. It stands for a twisted or incommensurate stack, on which the spacing and binding depend. The sheets' mixing of states and screening of each other are left out, as are excitons, and an alloy is one ordered cell. All is in VASP, without spin polarisation.", "check_against_measurements": {"summary": "No barrier for electrons was scored against a measurement in this family. Five between dichalcogenides of Mo, W or Pt were missed by 0.07 eV on average (Baranowski 2017, Li 2021, Catanzaro 2023, Zhao 2024, Zhang 2025). The one that was found for another sheet, from MoS₂ into BN, is converted from two measurements for holes that disagree (Xing 2020, Huberich 2026), and the calculation is 1.3 eV under their mean. The barrier for holes failed its check, mostly through doubtful measurements that it missed by up to 2.8 eV, as from WSe₂ into SnS₂ (Zribi 2019). It was 0.4 to 0.5 eV too small into BN from three dichalcogenides (Ulstrup 2019, Sushko 2020, Magorrian 2022), and 0.4 too large from MoSe₂ into PbI₂ (Xiao 2020). From WS₂ into GaS it is 0.97 eV, against 0.58 for stoichiometric GaS and 0.92 for a sulphur-poor film (Lu 2021). The least change below is a guess from those misses. No binding energy was checked.", "properties": {"barrier for electrons": {"bar": "unchecked", "least_change_taken_as_resolved": "0.6 eV"}}, "failed": {"barrier for holes": "an error in a change of 1.12 eV, against a bar of 0.35 and 1.07 for predicting no change, mostly through three doubtful measurements among nine"}}, "caution": "Some of these results are doubtful; see the notes after them.", "first": {"name": "ZrNI", "formula": "ZrNI", "structure_type": "like β-ZrNCl", "edges_against_the_facing_vacuum_eV": {"r2SCAN": {"valence": -5.432, "conduction": -4.397}, "HSE06": {"valence": -5.728, "conduction": -4.191}, "HSE06_with_spin_orbit_shift": {"valence": -5.343, "conduction": -4.175}}, "edges_in_this_cell's_zone": ["Γ", "K"], "gap_eV": 1.168, "least_direct_gap_eV": 2.398, "vacuum_rise_from_far_to_facing_side_eV": -0.0, "before_relaxing": {"symbols": ["I", "Zr", "N", "N", "Zr", "I"], "cell": [[3.62, 0.0, 0.0], [-1.81, 3.135012, 0.0], [0.0, 0.0, 21.206068]], "positions": [[1.81, 1.045004, 7.0], [0.0, 0.0, 9.303034], [-0.0, 2.090008, 9.753034], [0.0, 0.0, 11.453034], [-0.0, 2.090008, 11.903034], [1.81, 1.045004, 14.206068]]}, "relaxed": {"symbols": ["I", "Zr", "N", "N", "Zr", "I"], "cell": [[3.727446, 0.0, 0.0], [-1.863723, 3.228063, 0.0], [0.0, 0.0, 20.955264]], "positions": [[1.863723, 1.076021, 7.0], [0.0, -0.0, 9.203664], [0.0, 2.152042, 9.609057], [0.0, -0.0, 11.346207], [0.0, 2.152042, 11.7516], [1.863723, 1.076021, 13.955264]]}}, "second": {"name": "phosphorene", "formula": "P", "structure_type": "puckered, like black phosphorus", "edges_against_the_facing_vacuum_eV": {"r2SCAN": {"valence": -5.189, "conduction": -4.121}, "HSE06": {"valence": -5.442, "conduction": -3.887}, "HSE06_with_spin_orbit_shift": {"valence": -5.441, "conduction": -3.887}}, "edges_in_this_cell's_zone": ["0.09 Å⁻¹ from Γ", "Γ"], "gap_eV": 1.554, "least_direct_gap_eV": 1.555, "vacuum_rise_from_far_to_facing_side_eV": 0.0, "before_relaxing": {"symbols": ["P", "P", "P", "P"], "cell": [[3.2956, 0.0, 0.0], [0.0, 4.5368, 0.0], [0.0, 0.0, 16.0972]], "positions": [[0.0, 0.362944, 9.0972], [1.6478, 1.905456, 9.0972], [1.6478, 2.631344, 7.0], [0.0, -0.362944, 7.0]]}, "relaxed": {"symbols": ["P", "P", "P", "P"], "cell": [[3.280529, 0.0, 0.0], [0.0, 4.582374, 0.0], [0.0, 0.0, 16.082284]], "positions": [[0.0, 0.414175, 9.082284], [1.640265, 1.877012, 9.082284], [1.640265, 2.705361, 7.0], [0.0, 4.168199, 7.0]]}}, "alignment": "type II, with electrons in ZrNI and holes in phosphorene, 1.15 eV apart", "barriers_from_first_into_second_eV": {"electron": 0.404, "hole": -0.018}, "stack": {"principal_strains": [[0.0173, 0.0033], [-0.0033, -0.0164]], "spacing_A": 3.663, "rigid_binding_meV_per_A2": 16.87, "rise_of_second_sheet_by_the_dipole_eV": 0.117, "before_relaxing": {"symbols": ["I", "Zr", "N", "N", "Zr", "I", "I", "Zr", "N", "N", "Zr", "I", "I", "Zr", "N", "N", "Zr", "I", "I", "Zr", "N", "N", "Zr", "I", "I", "Zr", "N", "N", "Zr", "I", "I", "Zr", "N", "N", "Zr", "I", "I", "Zr", "N", "N", "Zr", "I", "I", "Zr", "N", "N", "Zr", "I", "I", "Zr", "N", "N", "Zr", "I", "I", "Zr", "N", "N", "Zr", "I", "I", "Zr", "N", "N", "Zr", "I", "I", "Zr", "N", "N", "Zr", "I", "P", "P", "P", "P", "P", "P", "P", "P", "P", "P", "P", "P", "P", "P", "P", "P", "P", "P", "P", "P", "P", "P", "P", "P", "P", "P", "P", "P", "P", "P", "P", "P", "P", "P", "P", "P", "P", "P", "P", "P"], "cell": [[11.22686, 0.0, 0.0], [-3.820312, 13.126664, 0.0], [0.0, 0.0, 26.583548]], "positions": [[3.69027, 8.751109, 7.0], [5.554911, 9.844998, 9.203664], [5.567915, 7.657221, 9.609057], [5.554911, 9.844998, 11.346207], [5.567915, 7.657221, 11.7516], [3.69027, 8.751109, 13.955264], [5.580919, 5.469443, 7.0], [7.445561, 6.563332, 9.203664], [7.458565, 4.375555, 9.609057], [7.445561, 6.563332, 11.346207], [7.458565, 4.375555, 11.7516], [5.580919, 5.469443, 13.955264], [7.471569, 2.187777, 7.0], [9.33621, 3.281666, 9.203664], [9.349215, 1.093889, 9.609057], [9.33621, 3.281666, 11.346207], [9.349215, 1.093889, 11.7516], [7.471569, 2.187777, 13.955264], [-0.052017, 8.751109, 7.0], [1.812624, 9.844998, 9.203664], [1.825628, 7.657221, 9.609057], [1.812624, 9.844998, 11.346207], [1.825628, 7.657221, 11.7516], [-0.052017, 8.751109, 13.955264], [1.838633, 5.469443, 7.0], [3.703274, 6.563332, 9.203664], [3.716278, 4.375555, 9.609057], [3.703274, 6.563332, 11.346207], [3.716278, 4.375555, 11.7516], [1.838633, 5.469443, 13.955264], [3.729282, 2.187777, 7.0], [5.593924, 3.281666, 9.203664], [5.606928, 1.093889, 9.609057], [5.593924, 3.281666, 11.346207], [5.606928, 1.093889, 11.7516], [3.729282, 2.187777, 13.955264], [1.79962, 12.032775, 7.0], [7.484573, 0.0, 9.203664], [3.677265, 10.938887, 9.609057], [7.484573, 0.0, 11.346207], [3.677265, 10.938887, 11.7516], [1.79962, 12.032775, 13.955264], [7.432556, 8.751109, 7.0], [-1.929663, 9.844998, 9.203664], [-1.916658, 7.657221, 9.609057], [-1.929663, 9.844998, 11.346207], [-1.916658, 7.657221, 11.7516], [7.432556, 8.751109, 13.955264], [9.323206, 5.469443, 7.0], [-0.039013, 6.563332, 9.203664], [-0.026009, 4.375555, 9.609057], [-0.039013, 6.563332, 11.346207], [-0.026009, 4.375555, 11.7516], [9.323206, 5.469443, 13.955264], [-0.013004, 2.187777, 7.0], [1.851637, 3.281666, 9.203664], [1.864641, 1.093889, 9.609057], [1.851637, 3.281666, 11.346207], [1.864641, 1.093889, 11.7516], [-0.013004, 2.187777, 13.955264], [-1.942667, 12.032775, 7.0], [3.742287, 0.0, 9.203664], [-0.065021, 10.938887, 9.609057], [3.742287, 0.0, 11.346207], [-0.065021, 10.938887, 11.7516], [-1.942667, 12.032775, 13.955264], [5.541907, 12.032775, 7.0], [0.0, 0.0, 9.203664], [7.419552, 10.938887, 9.609057], [0.0, 0.0, 11.346207], [7.419552, 10.938887, 11.7516], [5.541907, 12.032775, 13.955264], [-1.28673, 10.90862, 17.501264], [0.846318, 10.434042, 17.501264], [1.519984, 10.908619, 19.583548], [1.766284, 13.059375, 19.583548], [0.600018, 8.283287, 17.501264], [2.733066, 7.808709, 17.501264], [3.406733, 8.283286, 19.583548], [3.653032, 10.434042, 19.583548], [4.3267, 10.90862, 17.501264], [6.459748, 10.434042, 17.501264], [7.133414, 10.908619, 19.583548], [7.379714, 13.059375, 19.583548], [2.486767, 5.657955, 17.501264], [4.619815, 5.183376, 17.501264], [5.293481, 5.657954, 19.583548], [5.539781, 7.808709, 19.583548], [6.213448, 8.283287, 17.501264], [8.346496, 7.808709, 17.501264], [9.020163, 8.283286, 19.583548], [-1.960398, 10.434042, 19.583548], [0.646834, 0.407289, 17.501264], [-1.040431, 13.059375, 17.501264], [3.453548, 0.407288, 19.583548], [3.699848, 2.558044, 19.583548], [4.373515, 3.032622, 17.501264], [6.506563, 2.558043, 17.501264], [7.18023, 3.032621, 19.583548], [7.426529, 5.183377, 19.583548], [8.100197, 5.657955, 17.501264], [-0.993615, 5.183376, 17.501264], [-0.319949, 5.657954, 19.583548], [-0.073649, 7.808709, 19.583548], [6.260264, 0.407289, 17.501264], [4.572999, 13.059375, 17.501264], [9.066978, 0.407288, 19.583548], [9.313278, 2.558044, 19.583548], [9.986945, 3.032622, 17.501264], [0.893133, 2.558043, 17.501264], [1.5668, 3.032621, 19.583548], [1.813099, 5.183377, 19.583548]]}, "relaxed": {"symbols": ["I", "Zr", "N", "N", "Zr", "I", "I", "Zr", "N", "N", "Zr", "I", "I", "Zr", "N", "N", "Zr", "I", "I", "Zr", "N", "N", "Zr", "I", "I", "Zr", "N", "N", "Zr", "I", "I", "Zr", "N", "N", "Zr", "I", "I", "Zr", "N", "N", "Zr", "I", "I", "Zr", "N", "N", "Zr", "I", "I", "Zr", "N", "N", "Zr", "I", "I", "Zr", "N", "N", "Zr", "I", "I", "Zr", "N", "N", "Zr", "I", "I", "Zr", "N", "N", "Zr", "I", "P", "P", "P", "P", "P", "P", "P", "P", "P", "P", "P", "P", "P", "P", "P", "P", "P", "P", "P", "P", "P", "P", "P", "P", "P", "P", "P", "P", "P", "P", "P", "P", "P", "P", "P", "P", "P", "P", "P", "P"], "cell": [[11.22686, 0.0, 0.0], [-3.820312, 13.126664, 0.0], [0.0, 0.0, 26.694088]], "positions": [[3.690497, 8.75106, 7.000049], [5.554897, 9.845627, 9.197609], [5.571284, 7.663168, 9.597686], [5.552162, 9.839734, 11.326192], [5.565149, 7.65878, 11.725609], [3.693054, 8.753375, 13.929472], [5.581131, 5.469454, 7.000138], [7.445562, 6.563937, 9.197641], [7.462026, 4.381847, 9.597648], [7.442802, 6.558816, 11.326482], [7.455578, 4.376962, 11.725117], [5.585709, 5.469579, 13.92792], [7.471792, 2.187893, 7.000123], [9.336293, 3.282104, 9.19781], [9.352722, 1.100425, 9.597434], [9.333213, 3.276681, 11.327017], [9.345918, 1.094759, 11.725017], [7.476279, 2.185002, 13.928041], [-0.051726, 8.751058, 7.000151], [1.813012, 9.845663, 9.197666], [1.829156, 7.662977, 9.597744], [1.809517, 9.838923, 11.326463], [1.824119, 7.658631, 11.725499], [-0.056119, 8.753289, 13.925467], [1.838914, 5.469436, 7.000222], [3.703568, 6.563769, 9.197713], [3.719789, 4.381393, 9.59789], [3.700093, 6.557635, 11.326774], [3.714426, 4.376476, 11.725824], [1.834444, 5.468288, 13.925548], [3.729558, 2.187849, 7.000094], [5.594104, 3.281738, 9.197886], [5.610397, 1.099779, 9.598038], [5.590713, 3.2757, 11.326986], [5.604774, 1.094109, 11.726822], [3.726443, 2.183639, 13.927947], [1.799865, 12.032816, 7.0], [7.484635, 0.000229, 9.197832], [3.680654, 10.944674, 9.597707], [7.481576, -0.006168, 11.326574], [3.674698, 10.939585, 11.726697], [1.799381, 12.031633, 13.930168], [7.432872, 8.751142, 7.00019], [-1.929242, 9.846102, 9.19765], [-1.913038, 7.663591, 9.597135], [-1.933212, 9.839977, 11.32674], [-1.919178, 7.659037, 11.723319], [7.43318, 8.752895, 13.925253], [9.323528, 5.469508, 7.000241], [-0.038507, 6.564221, 9.197661], [-0.022452, 4.381999, 9.597415], [-0.042502, 6.558753, 11.326838], [-0.028066, 4.37704, 11.723661], [9.321822, 5.468794, 13.922411], [-0.012696, 2.187905, 7.000143], [1.852148, 3.282061, 9.197803], [1.868139, 1.100067, 9.59748], [1.848339, 3.27632, 11.326966], [1.863104, 1.094793, 11.725088], [-0.015592, 2.184755, 13.923436], [-1.942368, 12.032817, 7.000076], [3.742735, 0.000444, 9.197797], [-0.061509, 10.944756, 9.597592], [3.739134, -0.006218, 11.326571], [-0.066356, 10.939933, 11.725775], [-1.94599, 12.032598, 13.925676], [5.542182, 12.032876, 7.000092], [0.000278, 0.000747, 9.197792], [7.423153, 10.945291, 9.597174], [-0.00335, -0.005528, 11.326894], [7.416458, 10.940189, 11.72425], [5.544796, 12.032017, 13.928114], [-1.291706, 10.89523, 17.586536], [0.850296, 10.442052, 17.585919], [1.516843, 10.899175, 19.681861], [1.76908, 13.067267, 19.684161], [0.59721, 8.269319, 17.595598], [2.737421, 7.816338, 17.594324], [3.406524, 8.27509, 19.686738], [3.656066, 10.443997, 19.681705], [4.320379, 10.89839, 17.583031], [6.463681, 10.443965, 17.583765], [7.129402, 10.898548, 19.681198], [7.383402, 13.067469, 19.682055], [2.481869, 5.64615, 17.603138], [4.622519, 5.193321, 17.599619], [5.292268, 5.649432, 19.69034], [5.545029, 7.818624, 19.683684], [6.208052, 8.27129, 17.58551], [8.353431, 7.81765, 17.587783], [-2.208931, 8.274015, 19.685364], [-1.957781, 10.443624, 19.683344], [0.643313, 0.396438, 17.583964], [-1.033053, 13.068899, 17.58595], [3.450137, 0.396663, 19.684068], [3.702784, 2.565344, 19.688796], [4.370278, 3.023416, 17.59712], [6.51078, 2.570927, 17.59434], [7.178981, 3.022384, 19.688214], [7.431215, 5.192375, 19.687361], [8.093513, 5.646658, 17.589564], [-0.985616, 5.193629, 17.592146], [-0.323571, 5.648173, 19.688756], [-0.069973, 7.818086, 19.689198], [6.256229, 0.399207, 17.587985], [4.577131, 13.071096, 17.588134], [9.064027, 0.396844, 19.684348], [9.318046, 2.565964, 19.683214], [9.982853, 3.022691, 17.585802], [0.902541, 2.569151, 17.588566], [1.563691, 3.021687, 19.686654], [1.81566, 5.191396, 19.694088]]}}, "notes_on_the_results": {"warnings": ["One barrier is too near zero for this method to settle the type of alignment."]}, "run_times": ["r²SCAN+rVV10 relaxation of a free sheet in VASP, on 9×9 k-points (6 atoms): 434 s on 16 vCPUs (AMD EPYC).", "r²SCAN and HSE06 bands of a free sheet in VASP, on 12×12 k-points (6 atoms): 520 s on 16 vCPUs (AMD EPYC).", "r²SCAN bands of a free sheet with spin–orbit coupling in VASP, on 24×24 k-points (6 atoms): 272 s on 16 vCPUs (Intel Xeon).", "r²SCAN+rVV10 relaxation of a free sheet in VASP, on 10×7 k-points (4 atoms): 327 s on 16 vCPUs (Intel Xeon).", "r²SCAN and HSE06 bands of a free sheet in VASP, on 14×10 k-points (4 atoms): 232 s on 16 vCPUs (AMD EPYC).", "r²SCAN bands of a free sheet with spin–orbit coupling in VASP, on 42×30 k-points (4 atoms): 852 s on 16 vCPUs (AMD EPYC).", "r²SCAN+rVV10 search for the stack's spacing in VASP, on 2×2 k-points (112 atoms): 1,545 s on 60 vCPUs (Intel Xeon).", "r²SCAN+rVV10 relaxation of the stack in VASP, on 2×2 k-points (112 atoms): 2,794 s on 60 vCPUs (Intel Xeon).", "r²SCAN+rVV10 energy and dipole of the stack in VASP, on 2×2 k-points (112 atoms): 1,134 s on 60 vCPUs (Intel Xeon).", "r²SCAN+rVV10 energy and dipole of the stack's lower sheet in VASP, on 2×2 k-points (72 atoms): 450 s on 60 vCPUs (Intel Xeon).", "r²SCAN+rVV10 energy and dipole of the stack's upper sheet in VASP, on 2×2 k-points (40 atoms): 152 s on 60 vCPUs (Intel Xeon)."]}